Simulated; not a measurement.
{"formula": "Sc3Cu4Ge2Si2", "space_group": "Immm", "property": "plasma frequency and Fermi velocity", "method": {"name": "r²SCAN", "program": "The DFT code and BoltzTraP2 26.3.1", "known_error": "In our tests on 28 metals, its plasma frequencies missed the measured ones by 13% in the median and were mostly too high, most of all in the magnets Fe and FeSn, at 1.7 and 2.6 times the measured."}, "notes": ["BoltzTraP2 interpolated the bands from 520 irreducible k-points. The sums over the Fermi surface are at 300 K, without spin–orbit coupling. The plasma frequency is Drude's, unscreened. All electrons are taken to have one mean free path λ, which isn't calculated. Correlations that make electrons heavier are left out."], "caution": "The crystal's structure or ground state is in some doubt; see the notes after the results.", "values": {"plasma_frequency_eV": 3.15, "rms_fermi_velocity_1e5_m_per_s": 5.32, "resistivity_times_mean_free_path_1e-16_ohm_m2": 28.7, "lowest_plasma_frequency_eV": 2.4, "highest_plasma_frequency_eV": 3.85, "resistivity_times_mean_free_path_along_best_axis_1e-16_ohm_m2": 21.4, "resistivity_times_mean_free_path_along_worst_axis_1e-16_ohm_m2": 46.9}, "structure": {"cell": {"a": 3.987, "b": 6.449, "c": 13.165}, "sites": [["Sc", "2a", 0, 0, 0], ["Sc", "4j", 0.5, 0, 0.3737], ["Cu", "8l", 0, 0.3065, 0.3335], ["Ge", "4i", 0, 0, 0.2174], ["Si", "4h", 0, 0.1853, 0.5]], "relaxed_in": "r²SCAN", "starting_structure": "a calculated one from the Open Quantum Materials Database"}, "ground_state": {"method": "r²SCAN", "program": "dft", "energy_above_hull_meV_per_atom": 31, "magnetic_order": "none"}, "notes_on_the_results": {"notes": ["The plasma frequency is 3.85 eV along a, 3.04 along b and 2.40 along c, with a root mean square of 3.15. On their own k-mesh, these sums have 0.21 states per eV and atom at the Fermi level.", "The resistivity times λ is 21.4 × 10⁻¹⁶ Ω m² along a, 27.5 along b and 46.9 along c, with a harmonic mean of 28.7.", "The remaining notes are on the crystal's structure and ground state.", "The crystal lies 31 meV per atom above another structure of this formula, one from OQMD in space group Immm too but with its atoms arranged differently."]}, "run_times": {"this_property": ["r²SCAN single point with band energies, 5 runs (11 atoms, 240 k-points): from 5 s (bands at 77 k-points) to 27 s (bands at 320 k-points) on 16 vCPUs, summing to 82 s.", "BoltzTraP2, band interpolation and Boltzmann transport, 3 runs (11 atoms, 4 bands): from 5 s (77 irreducible k-points) to 6 s (520 irreducible k-points) on 4 vCPUs, summing to 16 s.", "Together these used 23 vCPU-minutes."]}}